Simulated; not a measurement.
{"material": "amorphous Si₇₄Ca₂₆ oxide", "family": "silicate glasses and oxynitrides", "design": {"base": "Si", "second": "Ca", "second_percent": 26, "third": null, "third_percent": 0, "fourth": null, "fourth_percent": 0, "nitrogen": 0}, "nominal_atomic_percent": {"Ca": 9.49, "O": 63.5, "Si": 27.01}, "method": "One cell of this glass, which learned potentials quenched from the melt and DFT then relaxed. One cell's values scatter about the glass's. Springs kept the hot anions from pairing. So fast a quench leaves more disorder than a real glass has, and the composition may really crystallise or unmix. VASP then calculated the cells in r²SCAN+rVV10 at one k-point, without spin. A cell counts as relaxed if no force is over 0.15 eV/Å. A learned potential proposes how the ions follow a strain or a field, and directions in which it slides are pinned. That can leave one cell's modulus a fifth too high. The moduli are Voigt's averages, an upper bound. Neighbours are counted within 1.32 times the cation's usual distance to its three nearest anions, and their means are over the cations. The mean bond length averages each kind of bond's median. The formation energy is from the elements' crystals and molecules, whose runs had their own cutoff and k-meshes, with no correction. The electrons' responses are plain r²SCAN's. The spectrum is of independent electrons on a finer mesh, with the empty bands raised by HSE06's shift. Tauc's line is fitted where α is 30,000 to 200,000 per cm, and no gap is given where it ends well below the cells' lowest transitions. The index is at 633 nm, from ε∞ in a finite field, with that spectrum's dispersion.", "check_against_measurements": {"summary": "Against measurements on dense films and bulk glasses of oxides and oxynitrides, this method's mean error, and its root-mean-square error in a change, were: density 1% low and 5% (45 cases); Young's modulus 18% low and 21% (29 cases); index 1% high and 3% (34 cases); dielectric constant κ 3% low and 37% (76 cases); Tauc gap 13% low and 23% (31 cases, and 1 with no value). Over amorphous materials of all sorts, they were 1% high and 2% for 50 bond lengths, and 1% high and 13% for 53 coordination numbers. No formation energy or thermal conductivity was compared.", "properties": {"density": {"bar": "met", "least_change_taken_as_resolved": "12%"}, "Young's modulus": {"bar": "missed, with an error in a change of 21% (23% among films), against a bar of 11% and 64% for predicting no change", "least_change_taken_as_resolved": "26%"}, "refractive index": {"bar": "missed, with an error in a change of 4.1% among films, against a bar of 3.5% and 19% for predicting no change", "least_change_taken_as_resolved": "7%"}, "dielectric constant κ": {"bar": "missed, with an error in a change of 37% (45% among films), against a bar of 15% and 90% for predicting no change", "least_change_taken_as_resolved": "45%"}, "Tauc gap": {"bar": "missed, with an error in a change of 23%, against a bar of 9% and 39% for predicting no change", "least_change_taken_as_resolved": "26%"}, "mean bond length": {"bar": "missed, with an error in a change of 2.7% among films, against a bar of 2% and 22% for predicting no change", "least_change_taken_as_resolved": "4%"}, "mean coordination number": {"bar": "missed, with an error in a change of 13% (15% among films), against a bar of 10% and 69% for predicting no change", "least_change_taken_as_resolved": "17%"}}}, "atoms_in_the_cell": {"Ca": 9, "O": 63, "Si": 27}, "density_g_per_cm3": 2.734, "youngs_modulus_gpa": 81.176, "mean_coordination": 4.611, "mean_bond_length_angstrom": 1.896, "formation_energy_ev_per_atom": -3.072, "bulk_modulus_gpa": 60.41, "shear_modulus_gpa": 31.808, "failures": [], "structure_from_the_learned_potential": {"cubic_cell_side_angstrom": 10.919, "positions_angstrom": {"Ca": [[7.195, 2.825, 5.247], [7.755, 9.503, 6.272], [4.807, 5.274, 9.526], [0.823, 8.434, 9.837], [1.044, 4.442, 9.062], [3.574, 9.662, 5.482], [9.928, 3.92, 5.466], [5.845, 1.111, 2.724], [5.131, 8.924, 0.485]], "O": [[10.455, 10.65, 3.693], [3.675, 4.202, 2.221], [4.75, 1.575, 9.768], [5.163, 7.464, 9.341], [7.346, 3.989, 9.672], [5.548, 5.99, 2.608], [6.011, 5.501, 6.953], [4.685, 0.217, 1.08], [1.938, 6.735, 2.619], [2.551, 2.043, 5.779], [7.489, 2.573, 1.183], [3.531, 5.388, 7.336], [8.647, 1.08, 10.139], [8.443, 3.203, 7.295], [4.749, 0.955, 4.713], [1.822, 9.374, 3.539], [8.091, 0.659, 5.133], [1.345, 10.089, 5.875], [9.343, 5.424, 8.526], [0.394, 1.24, 10.261], [10.178, 9.406, 0.116], [4.425, 0.934, 7.239], [1.857, 6.824, 5.89], [4.795, 9.968, 9.102], [6.461, 7.235, 4.933], [1.647, 6.549, 8.656], [1.25, 4.246, 1.697], [5.933, 3.316, 3.254], [8.355, 4.93, 1.03], [3.843, 7.95, 3.894], [10.037, 9.621, 5.877], [7.93, 5.003, 5.241], [5.639, 9.035, 6.884], [10.563, 6.212, 1.5], [8.281, 0.714, 2.56], [0.893, 10.376, 8.348], [8.342, 7.103, 2.556], [1.938, 1.939, 8.349], [8.119, 9.387, 3.842], [2.901, 2.209, 0.771], [10.328, 6.163, 6.289], [2.87, 4.534, 10.511], [9.884, 3.298, 9.655], [10.008, 2.288, 1.212], [6.823, 0.596, 8.292], [5.733, 4.38, 0.706], [7.626, 9.248, 1.191], [0.096, 1.288, 6.553], [10.17, 7.97, 8.356], [4.475, 5.708, 4.809], [3.383, 8.153, 7.495], [2.646, 0.087, 10.202], [0.006, 7.935, 4.34], [8.061, 7.16, 6.933], [5.927, 8.355, 2.803], [8.974, 3.013, 3.593], [8.646, 7.257, 10.857], [0.832, 3.778, 6.887], [7.84, 9.539, 9.618], [0.35, 5.372, 4.038], [3.144, 8.543, 1.265], [4.83, 3.331, 6.113], [9.323, 10.805, 7.831]], "Si": [[5.231, 7.024, 3.834], [0.424, 9.539, 4.574], [8.983, 6.387, 1.258], [8.856, 10.875, 3.913], [4.656, 4.977, 6.195], [1.341, 2.279, 6.836], [4.872, 8.556, 8.195], [9.523, 6.775, 7.606], [8.226, 0.063, 8.963], [8.756, 2.256, 2.233], [0.436, 6.63, 5.132], [5.254, 4.433, 2.358], [7.173, 6.175, 5.956], [4.145, 1.835, 5.89], [3.759, 1.022, 0.073], [8.687, 3.932, 8.661], [8.704, 8.91, 10.871], [2.534, 6.747, 7.362], [1.479, 0.665, 9.257], [2.646, 8.211, 2.729], [7.264, 3.955, 0.385], [9.934, 1.935, 10.574], [5.225, 0.548, 8.59], [2.684, 3.812, 1.015], [7.518, 8.491, 2.64], [0.813, 5.617, 2.457], [10.832, 10.588, 6.943]]}}, "structure_relaxed_by_dft": {"cubic_cell_side_angstrom": 10.891, "positions_angstrom": {"Ca": [[7.175, 2.814, 5.251], [7.72, 9.47, 6.254], [4.83, 5.239, 9.485], [0.842, 8.427, 9.804], [1.043, 4.425, 9.056], [3.56, 9.636, 5.471], [9.901, 3.921, 5.441], [5.836, 1.067, 2.741], [5.137, 8.9, 0.474]], "O": [[10.44, 10.647, 3.678], [3.656, 4.22, 2.229], [4.749, 1.587, 9.753], [5.163, 7.434, 9.319], [7.32, 3.971, 9.634], [5.559, 5.974, 2.608], [5.986, 5.488, 6.946], [4.695, 0.202, 1.08], [1.942, 6.718, 2.596], [2.533, 2.049, 5.75], [7.459, 2.543, 1.173], [3.505, 5.371, 7.32], [8.627, 1.063, 10.131], [8.431, 3.198, 7.262], [4.726, 0.926, 4.706], [1.824, 9.356, 3.527], [8.043, 0.653, 5.122], [1.337, 10.057, 5.867], [9.327, 5.415, 8.514], [0.407, 1.232, 10.254], [10.158, 9.368, 0.111], [4.393, 0.93, 7.229], [1.852, 6.823, 5.866], [4.792, 9.943, 9.087], [6.443, 7.235, 4.934], [1.603, 6.527, 8.634], [1.242, 4.231, 1.675], [5.911, 3.288, 3.25], [8.338, 4.893, 1.023], [3.833, 7.934, 3.879], [9.998, 9.605, 5.846], [7.905, 4.996, 5.228], [5.604, 9.008, 6.857], [10.539, 6.203, 1.476], [8.264, 0.701, 2.553], [0.893, 10.356, 8.329], [8.318, 7.069, 2.549], [1.931, 1.954, 8.328], [8.12, 9.353, 3.838], [2.91, 2.2, 0.791], [10.295, 6.163, 6.272], [2.882, 4.513, 10.471], [9.862, 3.281, 9.625], [9.985, 2.298, 1.22], [6.805, 0.607, 8.266], [5.71, 4.363, 0.703], [7.617, 9.221, 1.184], [0.09, 1.294, 6.532], [10.14, 7.978, 8.341], [4.461, 5.699, 4.795], [3.355, 8.133, 7.507], [2.658, 0.088, 10.169], [10.888, 7.922, 4.308], [8.033, 7.145, 6.936], [5.915, 8.342, 2.799], [8.935, 2.999, 3.597], [8.598, 7.222, 10.815], [0.825, 3.795, 6.868], [7.814, 9.505, 9.579], [0.347, 5.36, 4.02], [3.144, 8.531, 1.245], [4.816, 3.318, 6.099], [9.305, 10.786, 7.812]], "Si": [[5.223, 7.014, 3.825], [0.425, 9.523, 4.551], [8.954, 6.356, 1.246], [8.839, 10.849, 3.915], [4.632, 4.961, 6.181], [1.33, 2.291, 6.813], [4.853, 8.531, 8.181], [9.503, 6.769, 7.597], [8.204, 0.066, 8.938], [8.726, 2.246, 2.23], [0.429, 6.622, 5.11], [5.24, 4.418, 2.358], [7.148, 6.168, 5.951], [4.123, 1.824, 5.874], [3.762, 1.018, 0.085], [8.669, 3.922, 8.635], [8.682, 8.875, 10.829], [2.508, 6.728, 7.35], [1.486, 0.671, 9.236], [2.644, 8.196, 2.709], [7.236, 3.926, 0.379], [9.917, 1.924, 10.556], [5.21, 0.555, 8.573], [2.686, 3.803, 1.013], [7.509, 8.466, 2.637], [0.814, 5.603, 2.437], [10.802, 10.561, 6.923]]}}, "run_times": ["melt and quench on the learned potential PET-MAD-S 1.6 (with VASP's single points, to correct its pressure), 6 runs (99 to 101 atoms): 3,902 to 8,091 s each on 4 vCPUs (AMD EPYC, Intel Xeon).", "r²SCAN+rVV10 relaxation in VASP, 6 runs (99 to 101 atoms): 287 to 1,727 s each on 16 vCPUs (AMD EPYC, Intel Xeon).", "r²SCAN response to a field in VASP, 4 runs (99 to 101 atoms): 1,372 to 2,010 s each on 16 vCPUs (AMD EPYC).", "r²SCAN+rVV10 force constants in VASP, 4 runs (99 to 101 atoms): 505 to 826 s each on 16 vCPUs (AMD EPYC).", "r²SCAN+rVV10 elastic constants in VASP, 6 runs (99 to 101 atoms): 787 to 1,549 s each on 16 vCPUs (AMD EPYC, Intel Xeon).", "HSE06 levels in VASP, 4 runs (99 to 101 atoms): 225 to 303 s each on 16 vCPUs (AMD EPYC, Intel Xeon).", "r²SCAN optical spectrum in VASP, 4 runs (99 to 101 atoms): 447 to 1,911 s each on 16 vCPUs (AMD EPYC, Intel Xeon).", "r²SCAN response to a field in VASP (again, by damped steps, as the Born charges had missed their sum rule), 2 runs (99 to 101 atoms): 1,971 to 1,992 s each on 16 vCPUs (AMD EPYC)."]}